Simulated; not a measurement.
{"formula": "WMoSe2S2", "space_group": "P-6m2", "property": "point defect", "of": {"defect": "interstitial H"}, "method": {"name": "r²SCAN+rVV10 supercell at one k-point, searched from several starting structures in PBEsol, corrected for its size, and set against HSE06's band edges", "program": "VASP 6.6.1, with our DFT code for the band edges and the permittivity, and pydefect 0.10.1 for the correction", "known_error": "Hydrogen's levels were 0.07 eV from measured ones on average in eight semiconductors; formation energies were 0.5 eV off for Schottky and Frenkel pairs, nearly all in halides, and a like calculation of neutral oxygen vacancies was 0.8 eV off."}, "notes": ["Charges from +1 to −1 were calculated, in a supercell of 54 atoms whose images lie 9.7 Å apart. There, at one mean-value k-point, away from Γ, VASP relaxed 13 defect structures with PBEsol, and then, with r²SCAN+rVV10, the best at each charge that the defect held. A relaxation stops, often at its first step in the second functional, once it is predicted to gain under 4 meV more in the first or 8 meV in the second, and that gain is counted. One that runs out of steps may have up to 50 meV left. The size correction (after Kumagai and Oba) uses a static permittivity of 6.1 to 14.9 by axis.", "H₂ is taken as no richer than at 1000 K and 1 bar, and all else is at 0 K. Steam and hydrogen's other gaseous compounds are counted only as solids at 0 K, so in a crystal that hydrogen reduces easily the true formation energy is higher.", "Only its likeliest places were calculated, so a lower one may have been missed. Only the nearest neighbours are listed, so longer bonds may be left out."], "caution": "The crystal's structure or ground state is in some doubt; see the notes after the results.", "structure": {"cell": {"a": 3.232, "c": 12.814}, "sites": [["W", "1a", 0, 0, 0], ["Mo", "1d", "1/3", "2/3", 0.5], ["Se", "2g", 0, 0, 0.3687], ["S", "2h", "1/3", "2/3", 0.1204]], "relaxed_in": "r²SCAN+rVV10", "starting_structure": "a calculated one from the Alexandria database"}, "values": {"host_band_gap_eV": 1.25, "stable_charges": [1, 0], "transition_levels": [{"charges": "+1/0", "above_valence_band_eV": 1.21, "below_conduction_band_eV": 0.05, "kind": "shallow donor"}], "formation_energy_with_fermi_level_at_valence_band_top_eV": {"+1": 0.84, "0": 2.05, "-1": 3.7}, "formation_energy_with_fermi_level_in_mid_gap_eV": 1.47, "growth_for_these_energies": {"favours_the_defect": "most", "chemical_potentials_from_elements_at_0_K_eV": {"H": -0.71}, "in_equilibrium_with": ["H₂ gas at 1000 K and 1 bar"]}}, "ground_state": {"method": "r²SCAN+rVV10", "program": "our DFT code", "energy_above_hull_meV_per_atom": 13, "magnetic_order": "none"}, "notes_on_the_results": {"notes": ["Aligned by the mean electrostatic potential, HSE06's valence-band top lies 0.23 eV below r²SCAN+rVV10's, and its conduction-band bottom 0.10 eV above r²SCAN+rVV10's, whose gap is 0.93 eV with the supercell's settings. These values leave out spin–orbit coupling, which narrows the ground state's gap by 0.04 eV. Unless it is said below, a deep level stays put while those edges move, so its depth changes by that edge's shift.", "The level (+1/0) is shallow: no deeper state of its electron was found by a search that began in PBEsol, and a hydrogen-like model with a calculated band mass of 0.44 free-electron masses binds it by roughly 0.049 eV. No negative state was found to be stable in the gap (though the crossing (+1/−1) lies only 0.17 eV inside the conduction band).", "At a charge of +1, it has 3 Mo at 1.86 to 1.88 Å.", "At a charge of −1 it or the atoms near it can rearrange, but the best such structure that was found misses being stable by 0.39 eV where it comes nearest: it has 3 Se at 2.11 to 2.29 Å.", "The remaining notes are on the crystal's structure and ground state.", "At its size, the gap in r²SCAN+rVV10 is typically 20 to 40% too narrow, by our tests, and can be under half the real one."]}, "run_times": {"this_property": ["Our DFT code, r²SCAN single point, 2 runs (6 atoms): 3 s (98 k-points) and 6 s (432 k-points) on 4 vCPUs (AMD EPYC).", "Our DFT code, r²SCAN single point with band energies, 3 runs (6 atoms): from 6 s (300 k-points, bands at 12 k-points) to 20 s (300 k-points, bands at 124 k-points) on 4 vCPUs, summing to 35 s.", "Our DFT code, HSE06 single point with band energies (6 atoms, 243 k-points, bands at 2 k-points): 54 s on 16 vCPUs (Intel Xeon).", "Our DFT code, HSE06 single point (6 atoms, 243 k-points): 59 s on 16 vCPUs (AMD EPYC).", "Our DFT code, r²SCAN DFPT Γ-point phonons, permittivity and Born charges with their ground state (6 atoms, 300 k-points, further k-points of its own for the field's response): 19 s on 16 vCPUs (AMD EPYC).", "pydefect, finite-size charge corrections, 13 runs: 2 to 3 s each on 4 vCPUs, summing to 31 s.", "Its runs, timed or not, include those on the perfect crystal, and any on an element, but not those behind its hull of competing phases."]}}